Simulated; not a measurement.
{"material": "amorphous B₀.₆Ti₀.₄O₁.₄₆N₀.₁₆ on InP", "family": "amorphous insulators on silicon, germanium and other cubic channels", "design": {"channel": "InP", "host": "B", "guest": "Ti", "share": 0.4, "nitrogen": 0.1}, "what": "one cell of amorphous B₀.₆Ti₀.₄O₁.₄₆N₀.₁₆", "formula": "Ti18B27N7O66", "method": "Quenched from the melt with the learned potential PET-MAD, which also gave the vibrations, and relaxed with its cell in r²SCAN (our DFT code). The gap with vibrations is from one snapshot, so its difference from the gap at rest is noisy. A gap is at Γ. It passes over one filled level for every 20 anions, and up to as many empty ones that are spread over fewer than ten atoms. The optical permittivity is from r²SCAN in VASP.", "check_against_measurements": {"summary": "This method failed its check, against internal photoemission from one group on 12 channels and photoemission from seven groups on silicon. Between channels, a change in the insulator's conduction edge over the channel's valence edge was 0.68 eV off (root mean square), where 0.5 was allowed and predicting no change gives 0.70. A change of insulator was 0.69 eV off for electrons, against 0.64, and 0.87 for holes, against 0.92. Without silica, both were about twice as far off as predicting no change. Against internal photoemission, the conduction edges of insulators other than silica lay 0.5 eV too low on silicon, on average, and 0.5 eV too high on germanium. Barriers for holes were 0.7 eV too high on average, and Al₂O₃'s and HfO₂'s on silicon 0.9 to 2.3 eV too high. Nine of the alloy channels weren't compared, SiGe among them. The channel's gap, which the barrier for electrons subtracts, is unchecked, as are the density, the permittivity and the bonds.", "properties": {}}, "caveats": ["By our own rule, a cell is partly crystallised if its cations' strongest Bragg peak is over half a perfect crystal's. Glassy ones have 0.15 to 0.4 of it, and some lie between.", "The hybrid's gaps of these glasses can miss those of real films by about 2 eV either way. Silica's is 9.9 eV against a measured 8.9 (Afanas'ev and Stesmans, 2000)."], "quench_ps": 14.1, "partly_crystallised": false, "density_g_cm3": 2.485, "optical_permittivity_zz": 3.427, "gap_ev": {"r2scan": 3.408, "hse06": 4.619, "dielectric_dependent_pbe0": 5.729, "dielectric_dependent_pbe0_with_vibrations": 5.496}, "cations": {"B": {"anions_around": 3.037, "median_bond_angstrom": 1.381}, "Ti": {"anions_around": 5.111, "median_bond_angstrom": 1.882}}, "largest_force_left_ev_angstrom": 0.061, "structure_from_learned_potential": {"lattice_angstrom": [[11.626, 0.0, 0.0], [0.0, 11.626, 0.0], [0.0, 0.0, 11.626]], "sites_fractional": [["O", 0.8771, 0.0938, 0.0191], ["O", 0.1448, 0.3109, 0.2243], ["O", 0.3134, 0.5967, 0.9416], ["O", 0.6365, 0.7735, 0.3128], ["B", 0.7297, 0.8664, 0.6771], ["B", 0.1195, 0.8846, 0.1125], ["B", 0.9949, 0.7371, 0.0321], ["B", 0.0317, 0.7586, 0.7018], ["O", 0.4468, 0.3283, 0.9925], ["O", 0.0418, 0.9645, 0.4377], ["O", 0.7978, 0.9102, 0.008], ["B", 0.3748, 0.0196, 0.7161], ["Ti", 0.8277, 0.6072, 0.1574], ["O", 0.6221, 0.4952, 0.8943], ["B", 0.1143, 0.2989, 0.0093], ["Ti", 0.5353, 0.1462, 0.3367], ["B", 0.8401, 0.9945, 0.0743], ["O", 0.033, 0.8704, 0.6628], ["O", 0.9638, 0.2071, 0.8061], ["B", 0.624, 0.8447, 0.8649], ["O", 0.6229, 0.3229, 0.1209], ["B", 0.3876, 0.3509, 0.3474], ["O", 0.2013, 0.1444, 0.3141], ["B", 0.6779, 0.5223, 0.794], ["O", 0.3283, 0.1263, 0.7141], ["O", 0.7126, 0.7072, 0.4839], ["B", 0.9691, 0.6625, 0.534], ["Ti", 0.8388, 0.6918, 0.8268], ["O", 0.7091, 0.7548, 0.1234], ["O", 0.3915, 0.7295, 0.1422], ["O", 0.8053, 0.6575, 0.305], ["O", 0.8376, 0.0874, 0.4263], ["O", 0.6664, 0.121, 0.2572], ["B", 0.7222, 0.3745, 0.1617], ["O", 0.7078, 0.7674, 0.9077], ["O", 0.4388, 0.702, 0.8098], ["O", 0.425, 0.9752, 0.6139], ["O", 0.7264, 0.4906, 0.1428], ["O", 0.4916, 0.5333, 0.5339], ["B", 0.6089, 0.2736, 0.6931], ["Ti", 0.7846, 0.1659, 0.562], ["Ti", 0.3066, 0.7211, 0.296], ["O", 0.9485, 0.5082, 0.1819], ["Ti", 0.891, 0.2281, 0.9441], ["N", 0.5722, 0.3502, 0.5993], ["O", 0.5622, 0.8951, 0.1725], ["O", 0.9708, 0.1792, 0.2239], ["O", 0.8419, 0.9893, 0.192], ["Ti", 0.9483, 0.9483, 0.5566], ["N", 0.7844, 0.7516, 0.6807], ["Ti", 0.1113, 0.1384, 0.1788], ["B", 0.3854, 0.6041, 0.845], ["Ti", 0.2509, 0.4356, 0.8362], ["O", 0.5639, 0.2904, 0.7995], ["O", 0.2789, 0.3216, 0.3878], ["O", 0.94, 0.0995, 0.6335], ["O", 0.3936, 0.405, 0.2416], ["O", 0.4591, 0.7353, 0.5774], ["Ti", 0.2377, 0.6704, 0.0645], ["B", 0.0114, 0.1512, 0.7151], ["O", 0.1508, 0.5351, 0.7662], ["Ti", 0.8194, 0.1201, 0.2753], ["O", 0.9075, 0.7661, 0.5094], ["B", 0.7967, 0.7365, 0.5577], ["O", 0.1484, 0.1869, 0.0325], ["O", 0.919, 0.567, 0.4896], ["O", 0.3331, 0.8943, 0.2768], ["O", 0.6458, 0.2036, 0.4684], ["O", 0.127, 0.1397, 0.6988], ["Ti", 0.9769, 0.3592, 0.2177], ["O", 0.4416, 0.1662, 0.2064], ["N", 0.0534, 0.6598, 0.6239], ["N", 0.874, 0.7042, 0.0139], ["B", 0.5557, 0.4742, 0.613], ["B", 0.4382, 0.9408, 0.9182], ["O", 0.8089, 0.3123, 0.2115], ["O", 0.7546, 0.292, 0.9372], ["B", 0.6356, 0.8105, 0.2006], ["O", 0.1228, 0.9748, 0.192], ["O", 0.0682, 0.4469, 0.6058], ["N", 0.3941, 0.94, 0.8042], ["O", 0.0847, 0.6635, 0.0208], ["O", 0.2188, 0.8349, 0.0785], ["B", 0.2083, 0.2633, 0.3147], ["B", 0.0928, 0.5463, 0.6662], ["Ti", 0.1844, 0.9387, 0.3643], ["B", 0.568, 0.2934, 0.4885], ["B", 0.4503, 0.6414, 0.5077], ["B", 0.3895, 0.9998, 0.5009], ["O", 0.3938, 0.6524, 0.4041], ["O", 0.8451, 0.3082, 0.5614], ["O", 0.9911, 0.7352, 0.809], ["Ti", 0.9501, 0.4151, 0.5107], ["B", 0.2304, 0.1899, 0.7268], ["O", 0.4687, 0.0347, 0.4244], ["O", 0.2402, 0.3023, 0.7579], ["B", 0.7726, 0.7928, 0.0214], ["O", 0.1834, 0.3827, 0.9715], ["N", 0.4913, 0.3031, 0.3941], ["O", 0.2227, 0.618, 0.2093], ["O", 0.0143, 0.8471, 0.0769], ["O", 0.2763, 0.9846, 0.4814], ["B", 0.721, 0.7114, 0.3646], ["Ti", 0.4728, 0.8206, 0.7092], ["O", 0.1783, 0.7857, 0.3706], ["O", 0.7947, 0.546, 0.8006], ["O", 0.6219, 0.5316, 0.6922], ["Ti", 0.4084, 0.8862, 0.1396], ["O", 0.9884, 0.366, 0.3718], ["O", 0.6832, 0.1835, 0.6813], ["Ti", 0.4635, 0.3056, 0.1432], ["Ti", 0.5987, 0.3476, 0.9368], ["O", 0.7785, 0.947, 0.6062], ["O", 0.3874, 0.5027, 0.7847], ["O", 0.5424, 0.8811, 0.9404], ["O", 0.9963, 0.3219, 0.0325], ["O", 0.3862, 0.9818, 0.0138], ["N", 0.6244, 0.8767, 0.7454]]}, "structure_after_r2scan": {"lattice_angstrom": [[12.032, 0.001, -0.144], [0.001, 10.874, 0.432], [-0.144, 0.432, 11.803]], "sites_fractional": [["O", 0.9446, 0.0912, 0.0359], ["O", 0.1313, 0.3471, 0.2332], ["O", 0.3141, 0.617, 0.9334], ["O", 0.6551, 0.8167, 0.3035], ["B", 0.7218, 0.8835, 0.6743], ["B", 0.1174, 0.8588, 0.1089], ["B", 0.9833, 0.7193, 0.0303], ["B", 0.017, 0.7685, 0.7007], ["O", 0.4622, 0.2924, 0.9948], ["O", 0.0554, 0.9699, 0.427], ["O", 0.818, 0.9318, 0.0022], ["B", 0.3627, 0.0253, 0.715], ["Ti", 0.8113, 0.6113, 0.1648], ["O", 0.6248, 0.4762, 0.8921], ["B", 0.1112, 0.3341, 0.0119], ["Ti", 0.5463, 0.1143, 0.3566], ["B", 0.8713, 0.9975, 0.0785], ["O", 0.0235, 0.8871, 0.6589], ["O", 0.9537, 0.2028, 0.7998], ["B", 0.6257, 0.8636, 0.8582], ["O", 0.632, 0.2995, 0.1245], ["B", 0.3889, 0.3246, 0.3376], ["O", 0.1904, 0.1428, 0.2783], ["B", 0.6746, 0.5112, 0.7906], ["O", 0.313, 0.136, 0.7166], ["O", 0.708, 0.7245, 0.481], ["B", 0.9561, 0.6743, 0.5345], ["Ti", 0.8305, 0.6941, 0.8255], ["O", 0.7181, 0.7741, 0.1191], ["O", 0.4343, 0.7661, 0.1648], ["O", 0.7768, 0.6459, 0.3104], ["O", 0.8517, 0.0842, 0.4312], ["O", 0.676, 0.1043, 0.2855], ["B", 0.7216, 0.3628, 0.168], ["O", 0.7158, 0.7917, 0.9033], ["O", 0.4645, 0.6953, 0.8143], ["O", 0.4155, 0.9924, 0.6155], ["O", 0.7199, 0.4861, 0.1389], ["O", 0.4874, 0.5363, 0.5334], ["B", 0.609, 0.2578, 0.6991], ["Ti", 0.7772, 0.1544, 0.573], ["Ti", 0.3215, 0.7286, 0.2693], ["O", 0.936, 0.5205, 0.2001], ["Ti", 0.9057, 0.2311, 0.9391], ["N", 0.5628, 0.334, 0.6011], ["O", 0.5917, 0.9405, 0.1469], ["O", 0.9727, 0.187, 0.2319], ["O", 0.8508, 0.99, 0.192], ["Ti", 0.9574, 0.9684, 0.5309], ["N", 0.7743, 0.7618, 0.6768], ["Ti", 0.0865, 0.1264, 0.1551], ["B", 0.3941, 0.6059, 0.8514], ["Ti", 0.2478, 0.4468, 0.844], ["O", 0.5672, 0.2659, 0.8042], ["O", 0.282, 0.3019, 0.3714], ["O", 0.9452, 0.1201, 0.6198], ["O", 0.4018, 0.3751, 0.2269], ["O", 0.4488, 0.7461, 0.5771], ["Ti", 0.2134, 0.6244, 0.0538], ["B", 0.0066, 0.154, 0.7122], ["O", 0.1558, 0.5477, 0.758], ["Ti", 0.8236, 0.1191, 0.2817], ["O", 0.8949, 0.7871, 0.5079], ["B", 0.7874, 0.7537, 0.5559], ["O", 0.1505, 0.2156, 0.0386], ["O", 0.913, 0.5757, 0.4866], ["O", 0.3272, 0.9178, 0.2605], ["O", 0.6375, 0.1781, 0.4861], ["O", 0.1188, 0.1369, 0.711], ["Ti", 0.9784, 0.3653, 0.2507], ["O", 0.4595, 0.121, 0.2141], ["N", 0.0339, 0.6669, 0.6266], ["N", 0.8649, 0.7009, 0.0119], ["B", 0.551, 0.4666, 0.6108], ["B", 0.4373, 0.9384, 0.9125], ["O", 0.8058, 0.3047, 0.2305], ["O", 0.7625, 0.2623, 0.9477], ["B", 0.6552, 0.8458, 0.1879], ["O", 0.1206, 0.9598, 0.1751], ["O", 0.0392, 0.4381, 0.6372], ["N", 0.3877, 0.9337, 0.8019], ["O", 0.0628, 0.6324, 0.023], ["O", 0.2089, 0.7942, 0.0884], ["B", 0.2016, 0.2663, 0.2962], ["B", 0.0768, 0.5477, 0.6738], ["Ti", 0.1962, 0.9357, 0.3468], ["B", 0.5582, 0.2729, 0.4964], ["B", 0.4467, 0.6542, 0.5042], ["B", 0.3879, 0.9827, 0.501], ["O", 0.4002, 0.6741, 0.397], ["O", 0.8174, 0.3203, 0.5578], ["O", 0.9771, 0.7356, 0.807], ["Ti", 0.9361, 0.4129, 0.5254], ["B", 0.216, 0.1898, 0.7434], ["O", 0.4765, 0.9864, 0.4306], ["O", 0.2201, 0.2975, 0.7954], ["B", 0.7804, 0.8077, 0.0138], ["O", 0.1852, 0.4288, 0.9916], ["N", 0.4872, 0.2772, 0.3979], ["O", 0.2631, 0.5921, 0.1942], ["O", 0.0132, 0.832, 0.0705], ["O", 0.281, 0.9706, 0.4719], ["B", 0.716, 0.7272, 0.3627], ["Ti", 0.4764, 0.8264, 0.7076], ["O", 0.1855, 0.7756, 0.3436], ["O", 0.7867, 0.5396, 0.7994], ["O", 0.6181, 0.5197, 0.6899], ["Ti", 0.4379, 0.9317, 0.1496], ["O", 0.9899, 0.3528, 0.4004], ["O", 0.6928, 0.1748, 0.6943], ["Ti", 0.4787, 0.2735, 0.1438], ["Ti", 0.6077, 0.3176, 0.9387], ["O", 0.7713, 0.9736, 0.6071], ["O", 0.3876, 0.4949, 0.8023], ["O", 0.5461, 0.8931, 0.9303], ["O", 0.9966, 0.3481, 0.0036], ["O", 0.3886, 0.9808, 0.0048], ["N", 0.6205, 0.8933, 0.738]]}, "run_times": ["r²SCAN and HSE06 on the channel's crystal in our DFT code (8 atoms): 28 s on 16 vCPUs (AMD EPYC).", "melt, quench and vibrations of the glass with PET-MAD, 6 runs (118 atoms): 1,337 to 2,561 s each on 4 vCPUs (AMD EPYC, Intel Xeon).", "r²SCAN relaxation of the glass in our DFT code, 6 runs (118 atoms): 423 to 1,026 s each on 16 vCPUs (AMD EPYC, Intel Xeon).", "levels of the glass in our DFT code, once with HSE06 and twice with dielectric-dependent PBE0, 6 runs (118 atoms): 294 to 524 s each on 16 vCPUs (AMD EPYC, Intel Xeon).", "melt and quench of the insulator on the channel with PET-MAD, 10 runs (270 atoms): 681 to 2,494 s each on 16 vCPUs (AMD EPYC, Intel Xeon).", "r²SCAN relaxation of the stack in our DFT code, 10 runs (270 atoms): 243 to 855 s each on 16 vCPUs (AMD EPYC, Intel Xeon)."]}